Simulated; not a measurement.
{"formula": "CeAm2O4", "space_group": "Pbam", "property": "magnetic ordering temperature, exchange couplings and magnons", "method": {"name": "r²SCAN linear response, with a classical Monte Carlo", "program": "The DFT code and UppASD 6.0.2", "known_error": "Our tests had too few crystals with such spins to give its error, but a weak ferromagnet's temperature can be over ten times too high."}, "notes": ["These values belong to the calculated collinear order, which may well not be the real one, and another order would have others.", "Because of the f moments of Am and Ce, none of the figures below is given as a value.", "The spins are turned slightly, with all the electrons free to relax, and the energy is mapped on E = −Σ J e·e over pairs of unit vectors, so a positive J favours parallel spins.", "The response is on a k-mesh of 490 points, with 152 empty bands and a smearing of 0.1 eV.", "The response leaves out the U with which the crystal was relaxed.", "The Curie–Weiss temperature is much rougher than an ordering temperature, and can have the wrong sign where couplings compete.", "The remaining notes are on the crystal's structure and ground state.", "Nearly all the compounds of Am from which the hull is built are copies of like elements' compounds, so a missing competing phase is likelier than usual.", "A partly filled 5f shell has several states in r²SCAN, and a calculation can end in one that is up to 0.1 eV per atom above the lowest, with another gap and another ranking of the magnetic orders. In our tests against measurement, r²SCAN bound trivalent americium too weakly, by about 0.8 eV for each Am atom, and tetravalent by 0.4. So it can make americium divalent where it really isn't.", "The ground state's moments on americium are the spins alone, without the orbital moments that spin–orbit coupling brings. In trivalent americium, the usual kind, the orbital moment cancels the spin, so americium may really have no moment.", "r²SCAN+U can choose the wrong magnetic order, or give one to a crystal that really has none."], "caution": "Some of these results are doubtful; see the notes after them.", "values": {"curie_temperature_K": null}, "structure": {"cell": {"a": 5.98, "b": 10.328, "c": 3.64}, "sites": [["Ce", "2a", 0, 0, 0], ["Am", "4h", 0.0505, 0.325, 0.5], ["O", "4g", 0.1647, 0.7875, 0], ["O", "4h", 0.2523, 0.0308, 0.5]], "relaxed_in": "r²SCAN+U (U = 1 eV on Ce)", "starting_structure": "a guess, made by putting other elements into another crystal's structure, with its cell estimated from like compounds, by learned potentials and a fit to DFT's volumes"}, "ground_state": {"method": "r²SCAN+U", "program": "dft", "energy_above_hull_meV_per_atom": 2, "magnetic_order": "ferromagnetic", "kind_of_order_is_decided_in_this_method": false}, "notes_on_the_results": {"notes": ["An oxide or a halide without a gap is often a false metal, whose couplings can be far from the real crystal's.", "In this calculation it is a metal. Its spins are Ce 0.85 and Am 6.57 μB, with what they induce around them. Spin–orbit coupling is left out, and the functional describes the f moments of Am and Ce badly, so what follows may be far from the truth.", "The chief couplings in meV, each with the first atom's number of such neighbours: Am–Am +22.3 (2 at 3.37 Å), +0.8 (2 at 3.64 Å), +7.6 (1 at 3.67 Å), +1.8 (4 at 4.96 Å); Ce–Ce +1.1 (2 at 3.64 Å); Ce–Am +2.9 (4 at 3.72 Å), +2.0 (4 at 3.83 Å), +1.7 (4 at 4.17 Å). They are chosen by strength, number and nearness, and the strongest left out is Am–Am +1.8 (2 at 5.69 Å).", "All of one atom's couplings add up to: Ce +28.9, Am +76.6 meV. The model fades them out between 7 and 14 Å, and each sum is of the faded ones, though the chief couplings are given whole.", "In the model this order is stable against every small turn, so no spiral, canting or other order lies lower.", "In a classical Monte Carlo (UppASD) it orders at 174 K, against 265 K in mean field. Pairs with the small moments of Ce carry 29% of the couplings. Such moments change their size as they turn, which the model leaves out, so the temperatures are rough. The Curie–Weiss temperature is +256 K.", "Magnons, by UppASD's linear spin-wave theory without anisotropy: their band is 74 meV wide, and the stiffness D of ħω = Dq² is 53 meV Å², the geometric mean of three principal values that run from 26 to 99. That is an exchange stiffness A of 2.7 pJ/m. The higher magnons would be broadened by the electrons' spin flips.", "The remaining notes are on the crystal's structure and ground state.", "Two compounds that might be among its lowest competing phases, Ce₁₅AmO₂₄ (structure by analogy, space group C2, with 40 atoms in its primitive cell) and Ce₅Am₁₁O₂₄ (structure by analogy, space group P1, with 40 atoms in its primitive cell), went uncalculated, so the energy above the hull may be too low.", "The magnetic order is undecided, since the lowest states are too close to rank with confidence.", "r²SCAN puts the filled 5f levels of americium too high and the empty ones too low, which can close a gap, and then makes its magnetic order unreliable. Such salts are usually insulators, so the real crystal may well have a gap."]}, "run_times": {"this_property": ["r²SCAN single point (14 atoms, 72 k-points, spin-polarised, light settings): 32 s on 4 vCPUs (AMD EPYC).", "r²SCAN single point with exchange couplings (14 atoms, 490 k-points, spin-polarised): 59 min on 16 vCPUs (AMD EPYC).", "UppASD, classical Heisenberg Monte Carlo temperature scan with the model's ground state and spin waves (6 spins and 932 couplings per cell, supercells of some thousands of spins): 25 s on 16 vCPUs (AMD EPYC).", "Together these used 16 vCPU-hours."]}}